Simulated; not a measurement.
{"formula": "Au4InBiSb2", "space_group": "I4/mmm", "property": "Bader charges", "method": {"name": "r²SCAN, with Bader's analysis of the density", "program": "our DFT code", "known_error": "In our tests on over 100 crystals, our DFT code's and VASP's mean charges of an element differed by 0.01 e in the median, and by about 0.3 e at most, in perchlorates, where our DFT code's match a calculation with all the electrons."}, "notes": ["A Bader charge is not an oxidation state: in a salt it's usually smaller, and in an alloy it also counts how the atoms share the space.", "Our own script averages the atoms' charges, and gives any maximum of the density on a bond between two like atoms of a non-metal or metalloid to those atoms.", "Electrons between the atoms, as in an electride, count as an atom's unless the density has a maximum there.", "The values leave out spin–orbit coupling."], "structure": {"cell": {"a": 5.745, "c": 11.462}, "sites": [["Au", "4c", 0, 0.5, 0], ["Au", "4e", 0, 0, 0.2424], ["In", "2a", 0, 0, 0], ["Bi", "2b", 0, 0, 0.5], ["Sb", "4d", 0, 0.5, 0.25]], "relaxed_in": "r²SCAN", "starting_structure": "a calculated one from the Alexandria database"}, "values": {"mean_charges_e": {"Au": -0.61, "In": 0.78, "Bi": 0.63, "Sb": 0.52}, "mean_basin_volumes_Å3": {"Au": 24.9, "In": 19.2, "Bi": 24.0, "Sb": 23.2}}, "ground_state": {"method": "r²SCAN", "program": "our DFT code", "energy_above_hull_meV_per_atom": 39, "magnetic_order": "none"}, "run_times": {"this_property": ["Our DFT code, r²SCAN single point with Bader charges (8 atoms, 432 k-points): 20 s on 4 vCPUs (AMD EPYC)."]}}